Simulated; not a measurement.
{"formula": "LiCl", "space_group": "Fm-3m", "property": "the gap's shift by zero-point motion and by warming, and its slope", "method": {"name": "the gap with temperature, starting from the crystal as relaxed in r²SCAN", "program": "VASP 6.6.1; our DFT code; the learned potential PET-OMAD; the learned potential PET-MAD", "settings": {"functional": "r2SCAN"}, "run_in": "r²SCAN", "by_quantity": ["band gap: r²SCAN's gap plus its shift to 300 K, by r²SCAN's harmonic phonons, and in part a learned potential's expansion of a structure that it relaxed and DFT didn't", "slope of the gap with temperature, zero-point shift of the gap: r²SCAN's harmonic phonons, and in part a learned potential's expansion of a structure that it relaxed and DFT didn't"], "in_general": "Second-order perturbation theory (Allen, Heine and Cardona, non-adiabatic) shifts the ground state's band edges by PBEsol's or r²SCAN's harmonic phonons, corrected for long polar waves. Thermal expansion comes from a learned potential, which relaxes the crystal itself, and its effect from the ground state's method. Anharmonicity, spin–orbit coupling and excitons are omitted. PBE's zero-point shifts mostly lie within 25% of measured ones (Miglio and others, 2020), and slopes are usually too gentle. A run that names no functional takes r²SCAN where the tool allows that for the crystal, and otherwise PBEsol. In our tests on 15 crystals, r²SCAN's zero-point shifts were 40% over measured ones at the median. PBEsol's shifts are ABINIT's or Quantum ESPRESSO 7.5's, with our own pseudopotentials. r²SCAN's are VASP's, from displaced supercells. Our scripts join the sums and work out α, the expansion, supercells' force constants and, outside ABINIT, the longest waves."}, "caution": "Some of these results are doubtful; see the notes after them.", "values": {"zero-point_shift_of_the_gap_with_r²SCAN's_phonons_in_meV": -683, "shift_of_the_gap_at_300_K_from_the_static_crystal's_with_r²SCAN's_phonons_in_meV": -1085, "change_of_the_gap_with_temperature_near_300_K_with_r²SCAN's_phonons_in_meV/K": -2.123, "change_of_the_gap_with_temperature_near_300_K_at_a_fixed_lattice_with_r²SCAN's_phonons_in_meV/K": -1.377, "zero-point_shift_of_the_gap_at_a_fixed_lattice_with_r²SCAN's_phonons_in_meV": -567, "shift_of_the_gap_at_300_K_at_a_fixed_lattice_with_r²SCAN's_phonons_in_meV": -811, "band_gap_at_300_K_with_r²SCAN's_phonons_in_eV": 6.2, "Fröhlich_coupling_α_of_the_more_strongly_coupled_carrier_with_r²SCAN's_phonons": 7.4}, "structure": {"cell": {"a": 5.113}, "sites": [["Li", "4a", 0, 0, 0], ["Cl", "4b", 0.5, 0.5, 0.5]], "relaxed_in": "r²SCAN", "starting_structure": "a measured one from the Crystallography Open Database"}, "notes_on_the_results": {"notes": ["The gap with temperature, by the non-adiabatic theory of Allen, Heine and Cardona in VASP, with r²SCAN's electrons and harmonic phonons in the ground state's own cell. Between the ground state's band edges this calculation has a gap of 7.28 eV.", "At a fixed lattice, zero-point motion moves the valence edge (at Γ) by +360 meV and the conduction edge (at Γ) by −207, and so the gap by −567. At 300 K these are +474, −337 and −811 meV.", "For comparison, the long-range field of polar phonons alone would bind a hole by 373 meV (α = 7.4, with ⟨√m⟩² = 2.9 electron masses), and an electron by 152 meV (α = 3, with ⟨√m⟩² = 0.47 electron masses). That is Fröhlich's αħω, with ε∞ = 2.8, ε₀ = 11.6 and a mean polar phonon of 50 meV. The Born charges and ε∞ are by perturbation theory in our DFT code, with r²SCAN.", "The phonons' mean energy is 25 meV. The atoms' root mean square displacements along one axis at 0 and 300 K are, in pm: Li 10.4 and 16.0; Cl 5.9 and 11.5.", "The thermal expansion is by the quasi-harmonic approximation to first order, in the learned potential PET-OMAD, on a structure that the potential relaxed and DFT didn't. Put on the ground state's own cell, it changes the volume by +1.90% at 0 K and +4.62% at 300 K. In r²SCAN that moves the gap by −116 and −274 meV, with a slope of −0.747 meV/K near 300 K. A second learned potential, PET-MAD, gives its own expansion, likewise of a structure that it relaxed, by which the gap in r²SCAN moves by −113 and −272 meV, with a slope of −0.738 meV/K. Such potentials' expansions are typically 10 to 20% off measurement.", "In all, the gap lies −683 meV from the static crystal's at 0 K, and −1085 meV at 300 K. Near 300 K it changes by −2.123 meV/K: −1.377 by vibrations and −0.747 by expansion. With r²SCAN's static gap of 7.29 eV, that leaves 6.20 eV at 300 K.", "The phonons were calculated in one supercell, of 54 atoms and with one wave vector for its electrons, and interpolated to a mesh of 32×32×32, with a correction for longer polar waves. Halving that mesh moves the shifts at 0 and 300 K by 16 and 28 meV, and the slope by 0.09 meV/K. A hole couples so strongly that it may well trap itself, which this theory leaves out. The sum's broadening, of 20 meV, makes the polar phonons' part of the slope a tenth or two too steep."], "on_the_method": {"caveats": ["A hole couples so strongly that it may well trap itself, which this theory leaves out.", "A second learned potential, PET-MAD, gives its own expansion, likewise of a structure that it relaxed, by which the gap in r²SCAN moves by −113 and −272 meV, with a slope of −0.738 meV/K. Such potentials' expansions are typically 10 to 20% off measurement."]}}, "run_times": {"this_calculation": ["Our DFT code, r²SCAN single point, 8 runs (2 atoms): from 1 s to 4 s (both of those: 10×10×10 k-mesh) on 4 vCPUs (Intel Xeon), summing to 13 s.", "Our DFT code, r²SCAN DFPT permittivity and Born charges with their ground state (2 atoms, 7×7×7 k-mesh): 2 s on 4 vCPUs (Intel Xeon).", "The learned potential PET-OMAD, relaxation, and quasi-harmonic phonons in supercells (2-atom unit cell): 29 s on 4 vCPUs (AMD EPYC).", "Our DFT code, r²SCAN single point with band energies, 7 runs (2 atoms, bands at 29 k-points): from 1 s (7×7×7 k-mesh) to 3 s (6×6×6 k-mesh) on 4 vCPUs (Intel Xeon), summing to 9 s.", "The learned potential PET-MAD, relaxation, and quasi-harmonic phonons in supercells (2-atom unit cell): 28 s on 4 vCPUs (AMD EPYC)."]}}